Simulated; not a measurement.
{"formula": "UNF", "space_group": "P4/nmm", "property": "Bader charges", "method": {"name": "r²SCAN, with Bader's analysis of the density", "program": "our DFT code", "known_error": "In our tests on over 100 crystals, our DFT code's and VASP's mean charges of an element differed by 0.01 e in the median, and by about 0.3 e at most, in perchlorates, where our DFT code's match a calculation with all the electrons."}, "notes": ["A Bader charge is not an oxidation state: in a salt it's usually smaller, and in an alloy it also counts how the atoms share the space.", "Our own script averages the atoms' charges, and gives any maximum of the density on a bond between two like atoms of a non-metal or metalloid to those atoms.", "The values leave out spin–orbit coupling.", "The remaining notes are on the crystal's structure and ground state.", "A partly filled 5f shell has several states in r²SCAN, and a calculation can end in one that is up to 0.1 eV per atom above the lowest, with another gap and another ranking of the magnetic orders. In our tests against measurement, r²SCAN bound U₂N₃ too strongly, by 0.12 to 0.15 eV per atom, though it had UN's formation energy right.", "The ground state's moments on uranium are the spins alone, without the orbital moments that spin–orbit coupling brings. The real moments on uranium, and their order, may be quite different, or they may vanish.", "r²SCAN puts the filled 5f levels of uranium too high and the empty ones too low, so the real gap may be much wider than r²SCAN's, as it was by 1.5 to 2 eV in our tests of three dioxides.", "The ground state's two gaps alone don't show whether spin–orbit coupling has inverted the bands.", "With spin–orbit coupling a gap in r²SCAN is usually too narrow, unless the bands are inverted, so it needn't be nearer the real one than the gap without.", "r²SCAN can choose the wrong magnetic order, or give one to a crystal that really has none."], "structure": {"origin_choice": 2, "cell": {"a": 3.922, "c": 5.737}, "sites": [["U", "2c", 0.25, 0.25, 0.2014], ["N", "2a", 0.75, 0.25, 0], ["F", "2b", 0.75, 0.25, 0.5]], "relaxed_in": "r²SCAN", "starting_structure": "a guess, made by putting other elements into another crystal's structure, and relaxing or resizing it with learned potentials"}, "values": {"mean_charges_e": {"U": 2.4, "N": -1.57, "F": -0.83}, "mean_basin_volumes_Å3": {"U": 17.7, "N": 13.4, "F": 13.0}}, "ground_state": {"method": "r²SCAN", "program": "our DFT code", "energy_above_hull_meV_per_atom": 0, "magnetic_order": "antiferromagnetic"}, "run_times": {"this_property": ["Our DFT code, r²SCAN single point with Bader charges (12 atoms, 256 k-points, spin-polarised): 32 s on 4 vCPUs (AMD EPYC)."]}}